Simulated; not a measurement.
{"formula": "Ba2Bi3", "space_group": "Immm", "property": "surface energy and work function", "of": {"face": "(1 0 1)", "termination": "half a plane of Bi, with Ba at 0.97 Å beneath it as cut"}, "method": {"name": "r²SCAN+rVV10 on a slab", "program": "dft", "known_error": "In our r²SCAN tests, work functions were 0.2 eV too low on average and up to 0.7 (37 faces of 16 crystals), and five elements' mean surface energies within 21% of measurement; compounds' are untested."}, "notes": ["The surface stress is rough: in our test on one face of a metal, it went from 0.8 to 1.9 N/m with the mesh and the thickness.", "The cut leaves half of one plane on each side, and a face that ends in a whole plane can have very different values.", "The cut breaks 13.5 Ba–Bi (3.68 to 3.69 Å) and 4.5 Bi–Bi (3.35 Å) bonds per nm², for the two new faces together.", "The slab is bare and stoichiometric. A learned potential (PET-OMat) chose its cut and starting positions, from which r²SCAN+rVV10 relaxed it. A reconstruction may have been missed, and no other thickness was tried.", "The values leave out spin–orbit coupling."], "caution": "The crystal's structure or ground state is in some doubt; see the notes after the results.", "structure": {"cell": {"a": 4.79, "b": 7.908, "c": 10.165}, "sites": [["Ba", "4i", 0, 0, 0.2766], ["Bi", "2b", 0, 0.5, 0.5], ["Bi", "4g", 0, 0.2955, 0]], "relaxed_in": "r²SCAN+rVV10", "starting_structure": "a measured one from the Crystallography Open Database", "slab": {"atoms": 40, "thickness_A": 17.3, "surface_cell": {"a": 6.87, "b": 13.12, "gamma": 99.8}}}, "values": {"surface_energy_J_per_m2": 0.54, "work_function_eV": 3.07, "tensile_surface_stress_averaged_over_directions_N_per_m": 0.6, "outer_atoms_move_out_from_slab_middle_A": {"Bi": -0.22}}, "ground_state": {"method": "r²SCAN+rVV10", "program": "dft", "energy_above_hull_meV_per_atom": 0, "magnetic_order": "none"}, "notes_on_the_results": {"notes": ["Another cut of this face gives 0.54 J/m², as the mean of its two sides.", "The remaining notes are on the crystal's structure and ground state.", "Learned potentials relaxed some other structures of this formula and put them higher, and DFT didn't calculate them, so one may still be lower."]}, "run_times": {"this_property": ["The learned potential PET-OMat, first guess at the structure, which DFT may not use (5 atoms): 11 s on 4 vCPUs (AMD EPYC).", "The learned potential PET-OMat, screening and relaxations of candidate slabs, 4 runs (at most 112 atoms): from 25 s (1 face) to 2.4 min (12 faces) on 16 vCPUs (AMD EPYC), summing to 4.3 min.", "r²SCAN+rVV10 relaxation in a fixed cell, 5 runs (cell with vacuum): from 21 s (15 atoms, 40 k-points, 4 steps) to 2.2 min (40 atoms, 18 k-points, 8 steps) on 16 vCPUs (AMD EPYC), summing to 5.8 min.", "r²SCAN+rVV10 single point, 10 runs: from 12 s (5 atoms, 960 k-points) to 1.7 min (40 atoms, 40 k-points, cell with vacuum) on 16 vCPUs (AMD EPYC), summing to 6.7 min.", "Together these used 4.5 vCPU-hours.", "These runs were for 5 cuts of its faces together."]}}